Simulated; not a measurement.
{"formula": "Ca2RhIn3", "space_group": "P6_3/mmc", "property": "Bader charges", "method": {"name": "r²SCAN, with Bader's analysis of the density", "program": "our DFT code", "known_error": "In our tests on over 100 crystals, our DFT code's and VASP's mean charges of an element differed by 0.01 e in the median, and by about 0.3 e at most, in perchlorates, where our DFT code's match a calculation with all the electrons."}, "notes": ["A Bader charge is not an oxidation state: in a salt it's usually smaller, and in an alloy it also counts how the atoms share the space.", "Our own script averages the atoms' charges, and gives any maximum of the density on a bond between two like atoms of a non-metal or metalloid to those atoms.", "Electrons between the atoms, as in an electride, count as an atom's unless the density has a maximum there."], "structure": {"cell": {"a": 5.938, "c": 9.154}, "sites": [["Ca", "4f", "1/3", "2/3", 0.0539], ["Rh", "2a", 0, 0, 0], ["In", "6h", 0.8366, 0.6732, 0.25]], "relaxed_in": "r²SCAN", "starting_structure": "a calculated one from the Alexandria database"}, "values": {"mean_charges_e": {"Ca": 1.33, "Rh": -1.23, "In": -0.48}, "mean_basin_volumes_Å3": {"Ca": 15.2, "Rh": 27.2, "In": 27.4}}, "ground_state": {"method": "r²SCAN", "program": "our DFT code", "energy_above_hull_meV_per_atom": 39, "magnetic_order": "none"}, "run_times": {"this_property": ["Our DFT code, r²SCAN single point with Bader charges (12 atoms, 486 k-points): 36 s on 4 vCPUs (AMD EPYC)."]}}